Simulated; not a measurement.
{"formula": "Tl2U3SbO12", "space_group": "C2/m", "property": "refractive index and optical absorption", "method": {"name": "r²SCAN+U by independent particles, moved to HSE06's gap, without excitons, local fields, phonons or spin–orbit coupling", "program": "dft", "known_error": "We have no test on magnets, and in our tests on 54 other crystals with direct gaps over 1.2 eV, it missed the refractive index measured below the gap by 3% on average."}, "notes": ["Spin–orbit coupling, which is left out, splits a partly filled f shell, and may change the gap and this spectrum markedly.", "The onsets share the error of HSE06's gap. We have no test on such magnets, and in our tests on four magnetic dioxides of actinides HSE06 missed the measured gap by 0.3 eV on average.", "Coordinates of k are in the reciprocal axes of the conventional cell.", "The remaining notes are on the crystal's structure and ground state.", "The ground state's moments on uranium are the spins alone, without the orbital moments that spin–orbit coupling brings. The real moments on uranium, and their order, may be quite different, or they may vanish.", "In our tests on UO₂, CeO₂ and CeF₃, the gap in r²SCAN+U was about 1 to 3 eV too narrow (against the measured gaps in Chen and Kaltsoyannis, J. Phys. Chem. C 126, 11426, 2022; Lukens et al., Chemical Science, 2023; and Itoh et al., Journal of Luminescence, 2009).", "With spin–orbit coupling a gap in r²SCAN+U is usually too narrow, so it needn't be nearer the real one than the gap without.", "r²SCAN+U can choose the wrong magnetic order, or give one to a crystal that really has none.", "With a U, an order of the f orbitals can distort a crystal far more than it really does."], "caution": "Some of these results are doubtful; see the notes after them.", "structure": {"cell": {"a": 13.171, "b": 7.969, "c": 7.702, "beta": 123.42}, "sites": [["Tl", "4i", 0.3084, 0, 0.9672], ["U", "2a", 0, 0, 0], ["U", "4f", 0.25, 0.25, 0.5], ["Sb", "2c", 0, 0, 0.5], ["O", "4i", 0.0613, 0, 0.7993], ["O", "4i", 0.3119, 0, 0.569], ["O", "8j", 0.1234, 0.1741, 0.5633], ["O", "8j", 0.1319, 0.1929, 0.1905]], "relaxed_in": "r²SCAN+U (U = 1 eV on uranium)", "starting_structure": "a calculated one from the Alexandria database"}, "values": {"refractive_index_at_long_wavelengths": 2.0, "electronic_permittivity": 4.01, "refractive_index_at_589_nm": 2.06, "refractive_index_at_589_nm_by_polarisation": {"at 12° from a": 2.04, "at 21° from c": 2.07, "along b": 2.07}, "birefringence_at_long_wavelengths": 0.023, "birefringence_at_589_nm": 0.026, "abbe_number": 23, "onset_of_direct_absorption_at_1_per_μm_eV": 4.22, "onset_above_band_gap_eV": 1.31, "onset_of_direct_absorption_at_10_per_μm_eV": 4.42, "direct_absorption_at_589_nm_per_μm": 0, "efficiency_of_an_ideal_solar_cell_0.5_μm_thick_by_direct_absorption_percent": 0.8}, "ground_state": {"method": "r²SCAN+U", "program": "dft", "energy_above_hull_meV_per_atom": 36, "magnetic_order": "ferromagnetic", "kind_of_order_is_decided_in_this_method": false}, "notes_on_the_results": {"notes": ["Every transition is moved up by 1.42 eV, which makes the least direct gap 2.92 eV, as in HSE06. That is also its band gap, to within 0.02 eV.", "The transition across r²SCAN+U's least direct gap, at the zone-boundary point k = (0, 0, 0.5), is forbidden or nearly so: its Kane energy 2|p|²/m is under 0.01 eV. The first transition at that point whose mean Kane energy is 1 eV or more lies 2.77 eV higher.", "Direct absorption that is under 1 per μm, but can still matter in a thick piece, begins at the least direct gap of 2.92 eV.", "Some polarisation reaches 1 per μm at 2.93 eV, but from 3.02 to 4.20 eV none does, and only at 4.26 eV do they all. The first polarisation lies at 55° from c and the last at 12° from a, 80° apart. In between, the strongest absorption falls back to 0.00 per μm, at 3.14 eV.", "Up to 10 eV, the mean ε₂, smoothed by 0.1 eV, has a peak of 5.8 at 8.1 eV.", "Sunlight (AM1.5G) offers 2.4 mA/cm² above the band gap of 2.91 eV, of which a film 500 nm thick on a mirror, with no reflection at its front, absorbs 0.4. With only the radiative loss of a perfect absorber with that gap, a film's efficiency would be 0.8%.", "In a magnet one shift for all transitions is crude, and those within an ion's own shell, which colour many such crystals, are missing. With Tl and uranium, spin–orbit coupling could lower the edge by anything from almost nothing to about 1.2 eV, and no value from this spectrum is corrected for that. If p, d or f levels of Tl, uranium and Sb form a band edge, spin–orbit coupling mixes them, which can brighten a weak or forbidden transition, though not one that parity forbids, and can shrink the spread between polarisations. r²SCAN+U misplaces the f levels of uranium, so the transitions from or to them are unreliable.", "A weaker band lies below the main absorption, and the onset at 1 per μm may be either's.", "The remaining notes are on the crystal's structure and ground state.", "The crystal's relaxation moved far from the starting structure.", "The crystal's relaxation began in space group R-3m with 18 atoms in the primitive cell, and didn't keep that symmetry.", "The magnetic order is undecided, since the lowest states are too close to rank with confidence. The spins lie 7.7 Å or more apart and hardly couple, so they would be paramagnetic at all but the lowest temperatures."]}, "run_times": {"this_property": ["HSE06 single point with band energies, 2 runs (18 atoms, 3×3×3 k-mesh, bands at 5 k-points, spin-polarised): 4.5 to 7.8 min each on 16 vCPUs (Intel Xeon).", "PBEsol+U single point, 2 runs (18 atoms, 2×2×2 k-mesh, spin-polarised): 31 to 41 s each on 4 vCPUs (Intel Xeon).", "PBEsol+U search for the lowest filling of the orbitals (18 atoms, 2×2×2 k-mesh, spin-polarised, light settings): 3.7 min on 4 vCPUs (Intel Xeon).", "r²SCAN+U single point with independent-particle optics, 2 runs (18 atoms, 128 k-points, spin-polarised): 41 s (1 k-point for the optics, 61 empty bands) and 28 min (103 empty bands, k·p interpolation between the k-points) on 16 vCPUs.", "Together these used 11 vCPU-hours."]}}